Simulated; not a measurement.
{"formula": "MgCo6SbAs3", "space_group": "P-6m2", "property": "Bader charges", "method": {"name": "r²SCAN, with Bader's analysis of the density", "program": "our DFT code", "known_error": "In our tests on over 100 crystals, our DFT code's and VASP's mean charges of an element differed by 0.01 e in the median, and by about 0.3 e at most, in perchlorates, where our DFT code's match a calculation with all the electrons."}, "notes": ["Sites are numbered by element in the order of the structure's list, and are given only where an element's atoms differ by 0.05 e or more.", "A Bader charge is not an oxidation state: in a salt it's usually smaller, and in an alloy it also counts how the atoms share the space.", "Our own script averages the atoms' charges, and gives any maximum of the density on a bond between two like atoms of a non-metal or metalloid to those atoms.", "Electrons between the atoms, as in an electride, count as an atom's unless the density has a maximum there.", "The values leave out spin–orbit coupling.", "The remaining notes are on the crystal's structure and ground state.", "r²SCAN puts the magnetic metals Cr, Fe and Co too low in energy beside many of their compounds, so one that has been made can seem unstable, most of all where that element is among its competing phases.", "r²SCAN can give a metal moments that are too large, or that the real one lacks, and can choose the wrong order."], "caution": "The crystal's structure or ground state is in some doubt; see the notes after the results.", "structure": {"cell": {"a": 6.98, "c": 3.589}, "sites": [["Mg", "1a", 0, 0, 0], ["Co", "3j", 0.5429, 0.4571, 0], ["Co", "3k", 0.1932, 0.8068, 0.5], ["Sb", "1c", "1/3", "2/3", 0], ["As", "3k", 0.8183, 0.1817, 0.5]], "relaxed_in": "r²SCAN", "starting_structure": "a calculated one from the Open Quantum Materials Database"}, "values": {"mean_charges_e": {"Mg": 1.66, "Co": 0.05, "Sb": -0.02, "As": -0.64}, "charges_of_unlike_sites_e": {"Co1": 0.22, "Co2": -0.13}, "mean_basin_volumes_Å3": {"Mg": 5.9, "Co": 12.2, "Sb": 17.4, "As": 18.4}}, "ground_state": {"method": "r²SCAN", "program": "our DFT code", "energy_above_hull_meV_per_atom": 163, "magnetic_order": "antiferromagnetic", "kind_of_order_is_decided_in_this_method": false}, "notes_on_the_results": {"notes": ["The remaining notes are on the crystal's structure and ground state.", "The magnetic order is undecided, since the lowest states are too close to rank with confidence.", "In its magnetic order, a distortion shifts atoms by up to 0.02 Å, which is averaged out in the structure that is given."]}, "run_times": {"this_property": ["Our DFT code, r²SCAN single point with Bader charges (22 atoms, 336 k-points, spin-polarised): 4.0 min on 16 vCPUs (AMD EPYC)."]}}